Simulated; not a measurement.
{"formula": "Tl", "space_group": "P6_3/mmc", "property": "relaxed structure and ground state", "method": {"name": "PBE", "program": "dft", "in_general": "The crystal is relaxed with density functional theory in a plane-wave PAW code, using PBE, a GGA functional, with spin. DFT starts from a learned potential's guess (PET-MAD or PET-OMat) where that lies near the starting structure, and from the starting structure too where the guess goes far. A few collinear magnetic orders are tried wherever a moment survives, and the relaxation keeps the starting symmetry unless such an order lowers it. All this is at 0 K, for perfectly ordered crystals, without zero-point energy, spin–orbit coupling, a Hubbard U or long-range dispersion forces."}, "values": {"volume_Å3_per_atom": 31.39, "density_g_per_cm3": 10.81, "formation_energy_eV_per_atom": 0.0, "band_gap_eV": 0.0, "magnetic_order": "none"}, "structure": {"cell": {"a": 3.587, "c": 5.633}, "sites": [["Tl", "2c", "1/3", "2/3", 0.25]], "relaxed_in": "PBE", "starting_structure": "a measured one from the Crystallography Open Database", "before_relaxation": {"space_group": "P6_3/mmc", "cell": {"a": 3.456, "c": 5.525}, "sites": [["Tl", "2c", "1/3", "2/3", 0.25]]}}, "measured": ["Measured at 297 K: a = 3.456 Å and c = 5.525 Å (Wyckoff, Crystal Structures, volume 1, 1963; COD 9008519). The relaxed volume is 9.8% larger."], "notes_on_the_results": {"notes": ["Relaxed Tl: space group P6_3/mmc, 2 atoms in the primitive cell, 31.39 Å³ per atom, 10.81 g/cm³", "Neighbours: Tl has 12 Tl (6 at 3.50 and 6 at 3.59 Å) [anticuboctahedron].", "Formation energy: 0.000 eV per atom, from hcp Tl (space group P6_3/mmc).", "Magnetism: no moments survive from a start with parallel spins.", "Band gap (PBE): none, so it is a metal. The density of states at the Fermi level, averaged over about 0.1 eV, is 0.43 per eV per atom."]}, "run_times": {"this_calculation": ["PBE single point (2 atoms, 196 k-points, spin-polarised): 1 s on 4 vCPUs (AMD EPYC).", "PBE relaxation, 2 runs (2 atoms): 14 s (4,332 k-points, 6 steps) and 20 s (1,764 k-points, 8 steps) on 4 vCPUs (AMD EPYC).", "PBE single point with band energies (2 atoms, 847 k-points, bands at 259 k-points): 2 s on 4 vCPUs (AMD EPYC).", "Together these used 2.5 vCPU-minutes."]}}